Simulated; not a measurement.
{"formula": "SrCa2TeO6", "space_group": "R-3", "property": "Bader charges", "method": {"name": "r²SCAN, with Bader's analysis of the density", "program": "our DFT code", "known_error": "In our tests on over 100 crystals, our DFT code's and VASP's mean charges of an element differed by 0.01 e in the median, and by about 0.3 e at most, in perchlorates, where our DFT code's match a calculation with all the electrons."}, "notes": ["A Bader charge is not an oxidation state: in a salt it's usually smaller, and in an alloy it also counts how the atoms share the space.", "Our own script averages the atoms' charges, and gives any maximum of the density on a bond between two like atoms of a non-metal or metalloid to those atoms.", "The values leave out spin–orbit coupling.", "The remaining notes are on the crystal's structure and ground state.", "The gap in r²SCAN is typically 20 to 30% too narrow, by our tests."], "values": {"mean_charges_e": {"Sr": 1.61, "Ca": 1.61, "Te": 3.43, "O": -1.38}, "mean_basin_volumes_Å3": {"Sr": 16.6, "Ca": 12.8, "Te": 8.4, "O": 15.4}}, "structure": {"cell": {"a": 5.924, "c": 14.107}, "sites": [["Sr", "3a", 0, 0, 0], ["Ca", "6c", 0, 0, 0.2769], ["Te", "3b", 0, 0, 0.5], ["O", "18f", 0.0174, 0.2709, 0.5815]], "relaxed_in": "r²SCAN", "starting_structure": "a calculated one from the Open Quantum Materials Database"}, "ground_state": {"method": "r²SCAN", "program": "our DFT code", "energy_above_hull_meV_per_atom": 87, "magnetic_order": "none"}, "run_times": {"this_property": ["Our DFT code, r²SCAN single point with Bader charges (10 atoms, 7×7×7 k-mesh): 20 s on 4 vCPUs (AMD EPYC)."]}}